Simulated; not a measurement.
{"formula": "Sr3Zn3Al8", "space_group": "Immm", "property": "relaxed structure and formation energy", "method": {"name": "r²SCAN", "program": "dft", "known_error": "On alloys and other crystals with few anions or none in our tests, it missed measured formation enthalpies by 0.05 eV per atom and volumes by 1.5% on average. Its competing phases and elements may have used any of our builds. Put on one zero, their energies agreed within 0.13 meV per atom in nine of ten, but about one magnetic run in fifty ended in another state."}, "notes": ["A learned potential took the relaxation's first steps, and DFT finished it. No distortion of lower symmetry was looked for, except any that an order of spins or orbitals brings, so the crystal may be unstable against one.", "The hull is built from a list of measured and predicted phases of these elements, in the same method. Most of those were relaxed by a learned potential and then loosely by DFT, which in a few left the potential's cell as it was.", "The states at the Fermi level are averaged over about 0.1 eV.", "A label such as Sr1 counts that element's sites, in the structure's order.", "The formation energy is relative to fcc Sr (ferromagnetic in r²SCAN, unlike the real metal; the moments lower that metal by about 8 meV per Sr atom), hcp Zn and fcc Al.", "Our list of phases has no other structure of this formula, so none was compared."], "values": {"formation_energy_eV_per_atom": -0.198, "energy_above_hull_meV_per_atom": 119, "cohesive_energy_eV_per_atom": 2.95, "band_gap_eV": 0.0, "states_at_fermi_level_per_eV_per_atom": 0.37, "unenhanced_sommerfeld_coefficient_mJ_per_K2_per_mol_of_atoms": 0.87, "density_g_per_cm3": 3.76, "volume_Å3_per_atom": 21.27, "magnetic_order": "none", "dimensions_of_bonding": 3, "is_polar": false, "nearest_neighbours_Å": {"Zn–Al": 2.6, "Al–Al": 2.72, "Sr–Al": 3.26}, "neighbours": {"Sr1": "12 Al (4 at 3.34 and 8 at 3.38 Å), 4 Zn at 3.71 Å and 2 Sr at 3.99 Å", "Sr2": "12 Al (8 at 3.26 to 3.27 and 4 at 3.68 to 3.74 Å), 4 Zn (2 at 3.28 and 2 at 3.34 Å) and 1 Sr at 3.99 Å", "Zn1": "4 Al at 2.81 Å, 4 Zn at 3.13 Å and 4 Sr at 3.34 Å [distorted cuboctahedron]", "Zn2": "6 Al (2 at 2.60 and 4 at 2.82 Å), 2 Zn at 3.13 Å and 4 Sr (2 at 3.28 and 2 at 3.71 Å)", "Al1": "3 Al (2 at 2.72 and 1 at 2.79 Å), 3 Zn (1 at 2.81 and 2 at 2.82 Å) and 4 Sr (2 at 3.27, 1 at 3.34 and 1 at 3.68 Å) [1 more Al at 3.39 Å]", "Al2": "1 Zn at 2.60 Å, 4 Al (2 at 2.72 and 2 at 2.79 Å) and 4 Sr (2 at 3.26 and 2 at 3.38 Å)"}, "lowest_mixture_of_other_formulas": [{"formula": "SrZnAl3", "space_group": "I4mm", "share_of_atoms": 0.714, "formation_energy_eV_per_atom": -0.316, "structure_is_by_analogy": true}, {"formula": "SrZn2Al2", "space_group": "I4/mmm", "share_of_atoms": 0.179, "formation_energy_eV_per_atom": -0.329, "structure_is_by_analogy": true}, {"formula": "SrAl2", "space_group": "Imma", "share_of_atoms": 0.107, "formation_energy_eV_per_atom": -0.3, "structure_is_from": "the Materials Project"}], "energy_above_that_mixture_meV_per_atom": 119}, "structure": {"cell": {"a": 4.512, "b": 10.229, "c": 12.902}, "sites": [["Sr", "2a", 0, 0, 0], ["Sr", "4i", 0, 0, 0.3094], ["Zn", "2d", 0.5, 0, 0.5], ["Zn", "4h", 0, 0.2123, 0.5], ["Al", "8l", 0, 0.2809, 0.1315], ["Al", "8l", 0, 0.3634, 0.3379]], "relaxed_in": "r²SCAN", "before_relaxation": {"source": "a calculated one from the Alexandria database", "space_group": "Immm", "cell": {"a": 4.555, "b": 10.182, "c": 13.033}, "sites": [["Sr", "2a", 0, 0, 0], ["Sr", "4i", 0, 0, 0.3071], ["Zn", "2d", 0.5, 0, 0.5], ["Zn", "4h", 0, 0.2045, 0.5], ["Al", "8l", 0, 0.28, 0.1357], ["Al", "8l", 0, 0.3641, 0.3393]]}}, "notes_on_the_results": {"notes": ["No moments survive from a start with parallel spins."]}, "run_times": {"relaxation_and_ground_state": ["The learned potential PET-MAD, first guess at the structure, which DFT may not use (14 atoms): 14 s on 4 vCPUs (Intel Xeon).", "r²SCAN single point, 2 runs (14 atoms): 11 s (45 k-points, spin-polarised) and 17 s (135 k-points, light settings) on 4 vCPUs.", "r²SCAN single point, 2 runs (14 atoms): 4 s (288 k-points) and 9 s (135 k-points, spin-polarised, light settings) on 16 vCPUs.", "r²SCAN relaxation, 2 runs (14 atoms): 10 s (135 k-points, 6 steps) and 32 s (288 k-points, 7 steps) on 16 vCPUs (Intel Xeon).", "r²SCAN single point with band energies (14 atoms, 160 k-points, bands at 148 k-points): 9 s on 16 vCPUs (Intel Xeon).", "Together these used 20 vCPU-minutes."]}}